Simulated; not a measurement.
{"formula": "ZrZnAl", "space_group": "P-6m2", "property": "relaxed structure and formation energy", "method": {"name": "r²SCAN", "program": "dft", "known_error": "On alloys and other crystals with few anions or none in our tests, it missed measured formation enthalpies by 0.05 eV per atom and volumes by 1.5% on average. Its competing phases and elements may have used any of our builds. Put on one zero, their energies agreed within 0.13 meV per atom in nine of ten, but about one magnetic run in fifty ended in another state."}, "notes": ["A learned potential took the relaxation's first steps, and DFT finished it. No distortion of lower symmetry was looked for, except any that an order of spins or orbitals brings, so the crystal may be unstable against one.", "The hull is built from a list of measured and predicted phases of these elements, in the same method. Most of those were relaxed by a learned potential and then loosely by DFT, which in a few left the potential's cell as it was.", "In our tests the cohesive energies of 22 transition metals missed by 0.4 eV per atom on average, and a compound carries its elements' errors in proportion.", "The states at the Fermi level are averaged over about 0.1 eV.", "The formation energy is relative to ω-Zr (lower in r²SCAN than its usual form), hcp Zn and fcc Al."], "structure": {"cell": {"a": 4.32, "c": 3.232}, "sites": [["Zr", "1a", 0, 0, 0], ["Zn", "1d", "1/3", "2/3", 0.5], ["Al", "1f", "2/3", "1/3", 0.5]], "relaxed_in": "r²SCAN", "before_relaxation": {"source": "a calculated one from the Alexandria database", "space_group": "P-6m2", "cell": {"a": 4.341, "c": 3.257}, "sites": [["Zr", "1a", 0, 0, 0], ["Zn", "1d", "1/3", "2/3", 0.5], ["Al", "1f", "2/3", "1/3", 0.5]]}}, "values": {"formation_energy_eV_per_atom": -0.506, "energy_above_hull_meV_per_atom": 11, "cohesive_energy_eV_per_atom": 4.09, "band_gap_eV": 0.0, "states_at_fermi_level_per_eV_per_atom": 0.35, "unenhanced_sommerfeld_coefficient_mJ_per_K2_per_mol_of_atoms": 0.82, "density_g_per_cm3": 5.84, "volume_Å3_per_atom": 17.41, "magnetic_order": "none", "dimensions_of_bonding": 3, "is_polar": false, "nearest_neighbours_Å": {"Zn–Al": 2.49, "Zr–Zn": 2.97}, "neighbours": {"Zr": "6 Zn at 2.97 Å, 6 Al at 2.97 Å and 2 Zr at 3.23 Å", "Zn": "3 Al at 2.49 Å, 6 Zr at 2.97 Å and 2 Zn at 3.23 Å", "Al": "3 Zn at 2.49 Å, 6 Zr at 2.97 Å and 2 Al at 3.23 Å"}, "lowest_mixture_of_other_formulas": [{"formula": "Zr2ZnAl3", "space_group": "R-3m", "share_of_atoms": 0.667, "formation_energy_eV_per_atom": -0.582, "structure_is_from": "the Materials Project"}, {"formula": "ZrZn2", "space_group": "Fd-3m", "share_of_atoms": 0.333, "formation_energy_eV_per_atom": -0.374, "structure_is_from": "the Materials Project"}], "energy_above_that_mixture_meV_per_atom": 7}, "notes_on_the_results": {"notes": ["The crystal lies 11 meV per atom above another structure of this formula, one built by analogy with a form of HfZnAl, in space group Imma. That structure has a formation energy of −0.517 eV per atom and 17.0 Å³ per atom, and is listed with 6 atoms in its primitive cell. On its own mesh of k-points, that structure's gap is zero in r²SCAN.", "No lower state came from starting with parallel spins."]}, "run_times": {"relaxation_and_ground_state": ["The learned potential PET-MAD, first guess at the structure, which DFT may not use (3 atoms): 11 s on 4 vCPUs (AMD EPYC).", "r²SCAN single point, 4 runs (3 atoms): from 5 s (704 k-points, light settings) to 7 s (704 k-points, spin-polarised, light settings) on 4 vCPUs (AMD EPYC), summing to 25 s.", "r²SCAN relaxation (3 atoms, 972 k-points, 3 steps): 7 s on 4 vCPUs (AMD EPYC).", "r²SCAN relaxation (3 atoms, 5,120 k-points, 5 steps): 11 s on 16 vCPUs (AMD EPYC).", "r²SCAN single point with band energies (3 atoms, 972 k-points, bands at 309 k-points): 10 s on 4 vCPUs (AMD EPYC).", "Together these used 6.5 vCPU-minutes."]}}